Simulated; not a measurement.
{"series": "Ions by the loss of X from WCl2X, in the gas", "what_changes": "the ligand X", "about": "These values are gathered from the members' own records, and the series may have further members that aren't given here. A pair of members is compared in the methods that have both. The methods disagree on it if two put it in opposite orders, each by more than any stated margin, and it's otherwise too close to tell if one is within that margin. Signs are counted likewise. A percentage is null where the mean size is within the margin. Agreement between methods doesn't show that they're right.", "quantities": [{"quantity": "the threshold at 0 K of dissociative attachment, with the electron on what is lost, in eV", "methods_and_checks": ["A threshold is the least energy that an electron has to bring for the parts at rest, with no barrier or resonance calculated, and a negative one means that the step gives out energy. Single points in PySCF, in a triple-zeta basis with diffuse functions (quadruple zeta for CCSD(T)), on ωB97X-D3(BJ) structures, with a shared spin–orbit shift and, unless the value is vertical, zero-point energy. A member may never have been made. Each ion has the lowest form that any start reached. Other isomers weren't searched for, and may lie lower. Thresholds of attachment aren't checked against measurements."], "members": [{"member": "e⁻ + WHCl2 → WCl2 + H⁻ (X = H)", "note": "The triplet of WCl2 lies too close to its quintet to be sure of its spin.", "ωB97M-V": 2.24, "PBE0-D3(BJ)": 2.3, "r²SCAN-D4": 2.27, "B2GP-PLYP-D3(BJ)": 2.43, "CCSD(T)": 2.23}, {"member": "e⁻ + WFCl2 → WCl2 + F⁻ (X = F)", "note": "The triplet of WCl2 lies too close to its quintet to be sure of its spin.", "ωB97M-V": 2.42, "PBE0-D3(BJ)": 2.4, "r²SCAN-D4": 2.52, "B2GP-PLYP-D3(BJ)": 2.4, "CCSD(T)": 2.34}, {"member": "e⁻ + WCl3 → WCl2 + Cl⁻ (X = Cl)", "note": "The triplet of WCl2 lies too close to its quintet to be sure of its spin.", "ωB97M-V": 0.87, "PBE0-D3(BJ)": 0.92, "r²SCAN-D4": 0.95, "B2GP-PLYP-D3(BJ)": 0.99, "CCSD(T)": 0.85}, {"member": "e⁻ + WCl2Br → WCl2 + Br⁻ (X = Br)", "note": "The triplet of WCl2 lies too close to its quintet to be sure of its spin.", "ωB97M-V": 0.51, "PBE0-D3(BJ)": 0.56, "r²SCAN-D4": 0.58, "B2GP-PLYP-D3(BJ)": 0.69, "CCSD(T)": 0.49}, {"member": "e⁻ + WCl2(NH2) → WCl2 + NH2⁻ (X = NH2, amido)", "note": "The triplet of WCl2 lies too close to its quintet to be sure of its spin.", "ωB97M-V": 3.62, "PBE0-D3(BJ)": 3.69, "r²SCAN-D4": 3.67, "B2GP-PLYP-D3(BJ)": 3.7, "CCSD(T)": 3.52}, {"member": "e⁻ + WCl2(OH) → WCl2 + OH⁻ (X = OH, hydroxo)", "note": "The triplet of WCl2 lies too close to its quintet to be sure of its spin.", "ωB97M-V": 3.15, "PBE0-D3(BJ)": 3.18, "r²SCAN-D4": 3.23, "B2GP-PLYP-D3(BJ)": 3.17, "CCSD(T)": 3.03}], "agreement": {"margin": 0.05, "all methods": {"on_each_member's_sign": {"agree": 6, "disagree": 0}, "on_each_pair's_order": {"agree": 14, "disagree": 0, "too_close_to_tell": 1}}, "PBE0-D3(BJ) against ωB97M-V": {"on_each_member's_sign": {"agree": 6, "disagree": 0}, "on_each_pair's_order": {"agree": 15, "disagree": 0}, "mean_difference": 0.04, "mean_absolute_difference_as_percent_of_the_mean_size": 2.2, "mean_absolute_difference_in_changes_between_members_as_percent_of_their_mean_size": 2.4}, "r²SCAN-D4 against ωB97M-V": {"on_each_member's_sign": {"agree": 6, "disagree": 0}, "on_each_pair's_order": {"agree": 15, "disagree": 0}, "mean_difference": 0.0683, "mean_absolute_difference_as_percent_of_the_mean_size": 3.2, "mean_absolute_difference_in_changes_between_members_as_percent_of_their_mean_size": 2.0}, "B2GP-PLYP-D3(BJ) against ωB97M-V": {"on_each_member's_sign": {"agree": 6, "disagree": 0}, "on_each_pair's_order": {"agree": 14, "disagree": 0, "too_close_to_tell": 1}, "mean_difference": 0.095, "mean_absolute_difference_as_percent_of_the_mean_size": 4.8, "mean_absolute_difference_in_changes_between_members_as_percent_of_their_mean_size": 7.0}, "CCSD(T) against ωB97M-V": {"on_each_member's_sign": {"agree": 6, "disagree": 0}, "on_each_pair's_order": {"agree": 15, "disagree": 0}, "mean_difference": -0.0583, "mean_absolute_difference_as_percent_of_the_mean_size": 2.7, "mean_absolute_difference_in_changes_between_members_as_percent_of_their_mean_size": 3.8}}}, {"quantity": "the threshold at 0 K of dissociative ionisation, in eV", "methods_and_checks": ["A threshold is the least energy that an electron has to bring for the parts at rest, with no barrier or resonance calculated, and a negative one means that the step gives out energy. Single points in PySCF, in a triple-zeta basis with diffuse functions (quadruple zeta for CCSD(T)), on ωB97X-D3(BJ) structures, with a shared spin–orbit shift and, unless the value is vertical, zero-point energy. A member may never have been made. Each ion has the lowest form that any start reached. Other isomers weren't searched for, and may lie lower. The check that follows covers only the members that are marked as within it. On 16 measured thresholds of dissociative ionisation (of halomethanes, three hydrides and three carbonyls), ωB97M-V is off by a mean of 0.25 eV (2.1%), which passes the limit of 3% that was set beforehand, as do its trends."], "members": [{"member": "e⁻ + WHCl2 → WCl2⁺ + H + 2 e⁻ (X = H)", "ωB97M-V": 11.04, "PBE0-D3(BJ)": 10.9, "r²SCAN-D4": 10.87, "B2GP-PLYP-D3(BJ)": 10.86, "CCSD(T)": 10.93}, {"member": "e⁻ + WFCl2 → WCl2⁺ + F + 2 e⁻ (X = F)", "ωB97M-V": 13.79, "PBE0-D3(BJ)": 13.64, "r²SCAN-D4": 13.73, "B2GP-PLYP-D3(BJ)": 13.67, "CCSD(T)": 13.66}, {"member": "e⁻ + WCl3 → WCl2⁺ + Cl + 2 e⁻ (X = Cl)", "ωB97M-V": 12.5, "PBE0-D3(BJ)": 12.45, "r²SCAN-D4": 12.44, "B2GP-PLYP-D3(BJ)": 12.41, "CCSD(T)": 12.35}, {"member": "e⁻ + WCl2Br → WCl2⁺ + Br + 2 e⁻ (X = Br)", "ωB97M-V": 11.78, "PBE0-D3(BJ)": 11.84, "r²SCAN-D4": 11.83, "B2GP-PLYP-D3(BJ)": 11.83, "CCSD(T)": 11.73}, {"member": "e⁻ + WCl2(NH2) → WCl2⁺ + NH2 + 2 e⁻ (X = NH2, amido)", "ωB97M-V": 12.32, "PBE0-D3(BJ)": 12.25, "r²SCAN-D4": 12.12, "B2GP-PLYP-D3(BJ)": 12.26, "CCSD(T)": 12.22}, {"member": "e⁻ + WCl2(OH) → WCl2⁺ + OH + 2 e⁻ (X = OH, hydroxo)", "ωB97M-V": 12.89, "PBE0-D3(BJ)": 12.77, "r²SCAN-D4": 12.76, "B2GP-PLYP-D3(BJ)": 12.82, "CCSD(T)": 12.79}], "agreement": {"margin": 0.05, "all methods": {"on_each_member's_sign": {"agree": 6, "disagree": 0}, "on_each_pair's_order": {"agree": 15, "disagree": 0}}, "PBE0-D3(BJ) against ωB97M-V": {"on_each_member's_sign": {"agree": 6, "disagree": 0}, "on_each_pair's_order": {"agree": 15, "disagree": 0}, "mean_difference": -0.0783, "mean_absolute_difference_as_percent_of_the_mean_size": 0.8, "mean_absolute_difference_in_changes_between_members_as_percent_of_their_mean_size": 7.9}, "r²SCAN-D4 against ωB97M-V": {"on_each_member's_sign": {"agree": 6, "disagree": 0}, "on_each_pair's_order": {"agree": 15, "disagree": 0}, "mean_difference": -0.095, "mean_absolute_difference_as_percent_of_the_mean_size": 0.9, "mean_absolute_difference_in_changes_between_members_as_percent_of_their_mean_size": 9.6}, "B2GP-PLYP-D3(BJ) against ωB97M-V": {"on_each_member's_sign": {"agree": 6, "disagree": 0}, "on_each_pair's_order": {"agree": 15, "disagree": 0}, "mean_difference": -0.0783, "mean_absolute_difference_as_percent_of_the_mean_size": 0.8, "mean_absolute_difference_in_changes_between_members_as_percent_of_their_mean_size": 7.8}, "CCSD(T) against ωB97M-V": {"on_each_member's_sign": {"agree": 6, "disagree": 0}, "on_each_pair's_order": {"agree": 15, "disagree": 0}, "mean_difference": -0.107, "mean_absolute_difference_as_percent_of_the_mean_size": 0.9, "mean_absolute_difference_in_changes_between_members_as_percent_of_their_mean_size": 3.5}}}, {"quantity": "the threshold at 0 K of dissociative attachment, with the electron on what remains, in eV", "methods_and_checks": ["A threshold is the least energy that an electron has to bring for the parts at rest, with no barrier or resonance calculated, and a negative one means that the step gives out energy. Single points in PySCF, in a triple-zeta basis with diffuse functions (quadruple zeta for CCSD(T)), on ωB97X-D3(BJ) structures, with a shared spin–orbit shift and, unless the value is vertical, zero-point energy. A member may never have been made. Each ion has the lowest form that any start reached. Other isomers weren't searched for, and may lie lower. Thresholds of attachment aren't checked against measurements."], "members": [{"member": "e⁻ + WHCl2 → WCl2⁻ + H (X = H)", "note": "The methods disagree on the spin of WCl2⁻: the sextet is lower in PBE0-D3(BJ) and r²SCAN-D4, by up to 0.41 eV. The relaxed WCl2⁻ is taken as the quartet in every method.", "ωB97M-V": 0.86, "PBE0-D3(BJ)": 1.1, "r²SCAN-D4": 1.31, "B2GP-PLYP-D3(BJ)": 0.91, "CCSD(T)": 0.88}, {"member": "e⁻ + WFCl2 → WCl2⁻ + F (X = F)", "note": "The methods disagree on the spin of WCl2⁻: the sextet is lower in PBE0-D3(BJ) and r²SCAN-D4, by up to 0.41 eV. The relaxed WCl2⁻ is taken as the quartet in every method.", "ωB97M-V": 3.61, "PBE0-D3(BJ)": 3.84, "r²SCAN-D4": 4.16, "B2GP-PLYP-D3(BJ)": 3.72, "CCSD(T)": 3.62}, {"member": "e⁻ + WCl3 → WCl2⁻ + Cl (X = Cl)", "note": "The methods disagree on the spin of WCl2⁻: the sextet is lower in PBE0-D3(BJ) and r²SCAN-D4, by up to 0.41 eV. The relaxed WCl2⁻ is taken as the quartet in every method.", "ωB97M-V": 2.31, "PBE0-D3(BJ)": 2.66, "r²SCAN-D4": 2.87, "B2GP-PLYP-D3(BJ)": 2.47, "CCSD(T)": 2.31}, {"member": "e⁻ + WCl2Br → WCl2⁻ + Br (X = Br)", "note": "The methods disagree on the spin of WCl2⁻: the sextet is lower in PBE0-D3(BJ) and r²SCAN-D4, by up to 0.41 eV. The relaxed WCl2⁻ is taken as the quartet in every method. The spin–orbit shift, which is only rough for a transition metal's ions, is 0.37 eV for this value.", "ωB97M-V": 1.6, "PBE0-D3(BJ)": 2.04, "r²SCAN-D4": 2.26, "B2GP-PLYP-D3(BJ)": 1.89, "CCSD(T)": 1.68}, {"member": "e⁻ + WCl2(NH2) → WCl2⁻ + NH2 (X = NH2, amido)", "note": "The methods disagree on the spin of WCl2⁻: the sextet is lower in PBE0-D3(BJ) and r²SCAN-D4, by up to 0.41 eV. The relaxed WCl2⁻ is taken as the quartet in every method.", "ωB97M-V": 2.14, "PBE0-D3(BJ)": 2.45, "r²SCAN-D4": 2.56, "B2GP-PLYP-D3(BJ)": 2.31, "CCSD(T)": 2.17}, {"member": "e⁻ + WCl2(OH) → WCl2⁻ + OH (X = OH, hydroxo)", "note": "The methods disagree on the spin of WCl2⁻: the sextet is lower in PBE0-D3(BJ) and r²SCAN-D4, by up to 0.41 eV. The relaxed WCl2⁻ is taken as the quartet in every method.", "ωB97M-V": 2.7, "PBE0-D3(BJ)": 2.98, "r²SCAN-D4": 3.2, "B2GP-PLYP-D3(BJ)": 2.87, "CCSD(T)": 2.75}], "agreement": {"margin": 0.05, "all methods": {"on_each_member's_sign": {"agree": 6, "disagree": 0}, "on_each_pair's_order": {"agree": 15, "disagree": 0}}, "PBE0-D3(BJ) against ωB97M-V": {"on_each_member's_sign": {"agree": 6, "disagree": 0}, "on_each_pair's_order": {"agree": 15, "disagree": 0}, "mean_difference": 0.308, "mean_absolute_difference_as_percent_of_the_mean_size": 14.0, "mean_absolute_difference_in_changes_between_members_as_percent_of_their_mean_size": 8.2}, "r²SCAN-D4 against ωB97M-V": {"on_each_member's_sign": {"agree": 6, "disagree": 0}, "on_each_pair's_order": {"agree": 15, "disagree": 0}, "mean_difference": 0.523, "mean_absolute_difference_as_percent_of_the_mean_size": 23.8, "mean_absolute_difference_in_changes_between_members_as_percent_of_their_mean_size": 9.2}, "B2GP-PLYP-D3(BJ) against ωB97M-V": {"on_each_member's_sign": {"agree": 6, "disagree": 0}, "on_each_pair's_order": {"agree": 15, "disagree": 0}, "mean_difference": 0.158, "mean_absolute_difference_as_percent_of_the_mean_size": 7.2, "mean_absolute_difference_in_changes_between_members_as_percent_of_their_mean_size": 8.1}, "CCSD(T) against ωB97M-V": {"on_each_member's_sign": {"agree": 6, "disagree": 0}, "on_each_pair's_order": {"agree": 15, "disagree": 0}, "mean_difference": 0.0317, "mean_absolute_difference_as_percent_of_the_mean_size": 1.4, "mean_absolute_difference_in_changes_between_members_as_percent_of_their_mean_size": 3.1}}}]}